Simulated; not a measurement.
{"formula": "Li2CuPtO4", "space_group": "P2/m", "property": "electric field gradients and quadrupole couplings", "method": {"name": "r²SCAN+U (U = 3 eV on Cu)", "program": "dft", "known_error": "In our tests on 74 crystals, none a known magnet or with a U, 83 quadrupole couplings lay typically 10% from the measured ones, but small ones can be far off, and in four salts with nearly degenerate d orbitals Fe's Mössbauer splittings were mostly 1.6 to 3 times too large."}, "notes": ["The gradients are for atoms at rest. Vzz is the tensor's principal value of largest size. A coupling is the size of eQVzz/h, for the isotope's tabulated quadrupole moment Q (Stone, IAEA, INDC(NDS)-0833, 2021). A site's number counts its element's sites in the structure's order.", "Spin–orbit coupling is left out, which can move the gradients at and beside Pt. In our tests it moved some heavy elements' by next to nothing, and Bi's in Bi₂Se₃ by over half.", "The gradients are those of the magnetic state, whose order, uneven filling of the orbitals or slight distortion can give a site a gradient or an asymmetry that the structure's symmetry forbids. Where it makes a site's atoms differ, the largest is given. An NQR line leaves out the hyperfine field of that order, which would split it.", "The remaining notes are on the crystal's structure and ground state.", "In our tests on ten oxides and oxychlorides of divalent Cu, the gap in r²SCAN with a U missed measured ones by 0.4 eV on average, and was from 1.0 too narrow to 0.4 too wide.", "r²SCAN+U can choose the wrong magnetic order, or give one to a crystal that really has none.", "Where Cu is beyond divalent, the gap and the moments can be false: r²SCAN with a U gave both to LaCuO₃, whose films are paramagnetic metals (Wang et al., arXiv:2504.07369, 2025)."], "caution": "Some of these results are doubtful; see the notes after them.", "structure": {"cell": {"a": 5.278, "b": 2.934, "c": 5.697, "beta": 119.56}, "sites": [["Li", "1a", 0, 0, 0], ["Li", "1h", 0.5, 0.5, 0.5], ["Cu", "1c", 0, 0, 0.5], ["Pt", "1e", 0.5, 0.5, 0], ["O", "2m", 0.4544, 0, 0.2216], ["O", "2n", 0.0601, 0.5, 0.7571]], "relaxed_in": "r²SCAN+U (U = 3 eV on Cu)", "starting_structure": "a calculated one from the Alexandria database"}, "values": {"sites": {"Li1": {"Vzz_1e21_V_per_m2": -0.046, "asymmetry": 0.83, "isotope": "7Li", "quadrupole_coupling_size_MHz": 0.044, "highest_NQR_line_MHz": 0.024}, "Li2": {"Vzz_1e21_V_per_m2": 0.175, "asymmetry": 0.81, "isotope": "7Li", "quadrupole_coupling_size_MHz": 0.169, "highest_NQR_line_MHz": 0.093}, "Cu": {"Vzz_1e21_V_per_m2": -10.9, "asymmetry": 0.19, "Vzz_axis": "at 88° to its shortest bond (to O)", "isotope": "63Cu", "quadrupole_coupling_size_MHz": 58.1, "highest_NQR_line_MHz": 29.2}, "Pt": {"Vzz_1e21_V_per_m2": null}, "O1": {"Vzz_1e21_V_per_m2": -12.9, "asymmetry": 0.25, "isotope": "17O", "quadrupole_coupling_size_MHz": 7.98, "highest_NQR_line_MHz": 2.37}, "O2": {"Vzz_1e21_V_per_m2": 8.9, "asymmetry": 0.36, "isotope": "17O", "quadrupole_coupling_size_MHz": 5.51, "highest_NQR_line_MHz": 1.61}}}, "ground_state": {"method": "r²SCAN+U", "program": "dft", "energy_above_hull_meV_per_atom": 31, "magnetic_order": "antiferromagnetic"}, "notes_on_the_results": {"notes": ["In 10²¹ V/m², Vzz comes out as −9.83 (asymmetry 0.45) at Pt. That isn't given as a value, since it's what is left of large parts that cancel, on which our codes have disagreed.", "By Löwdin's projections, Cu's d orbitals hold 9.33 electrons, and dxy + dx²−y² − (dxz + dyz)/2 − dz² is −0.59, with z along the axis of Vzz. These counts move charge from anions to cations, so they compare only between sites with like neighbours, and to about 0.03 electron. A positive imbalance makes Vzz more positive, but uneven p orbitals, which aren't counted, often outweigh it.", "Where the asymmetry is near 1, Vzz's sign and axis say little.", "The remaining notes are on the crystal's structure and ground state.", "The electrons with a U may settle in several states, and this is the lowest that a search found in this cell."]}, "run_times": {"this_property": ["r²SCAN+U single point with electric field gradients (16 atoms, 264 k-points, spin-polarised): 48 s on 16 vCPUs (Intel Xeon).", "r²SCAN+U single point (16 atoms, 264 k-points, spin-polarised): 67 s on 16 vCPUs (Intel Xeon).", "Together these used 31 vCPU-minutes."]}}